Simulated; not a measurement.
{"formula": "Fe10O11", "space_group": "P-1", "property": "surface energy and band edges", "of": {"face": "(0 1 0)", "termination": "O, with Fe at 0.27 Å and O at 0.44 Å beneath it as cut"}, "method": {"name": "r²SCAN+U (U = 2.5 eV on Fe) on a slab", "program": "dft", "known_error": "Magnets with a gap are untested, and on ten faces of other crystals ionisation energies were on average 0.8 eV too low in r²SCAN and 0.4 eV off in HSE06, and up to 1.7 and 1.1 too low. No slab in those tests had a U."}, "notes": ["The slab was started in the crystal's magnetic order, and no other was tried at the face.", "The moments are sizes, for each element's outermost atoms, however deep those lie. Each is within a sphere whose radius is about 0.4 of its atom's shortest bond, so a change in that bond at the face changes the value by that alone.", "The cut breaks 22.4 Fe–O (2.03 to 2.26 Å) bonds per nm², for the two new faces together.", "The slab is bare and stoichiometric. A learned potential (PET-OMat) chose its cut and starting positions, from which r²SCAN+U relaxed it, with its middle held. A reconstruction may have been missed.", "The remaining notes are on the crystal's structure and ground state.", "In our tests on oxides, the gap in r²SCAN with a U missed measured ones by 0.5 eV on average, and was about as often too wide as too narrow.", "r²SCAN+U can choose the wrong magnetic order, or give one to a crystal that really has none."], "caution": "Some of these results are doubtful; see the notes after them.", "values": {"surface_energy_J_per_m2": 1.04, "ionisation_energy_eV": 4.66, "electron_affinity_eV": 3.71, "gap_at_face_eV": 0.95, "tensile_surface_stress_averaged_over_directions_N_per_m": 1.0, "outer_atoms_move_out_from_slab_middle_A": {"O": -0.08}, "moment_within_spheres_of_topmost_atoms_μB": {"Fe": 3.26}, "their_moment_within_spheres_in_the_crystal_μB": {"Fe": 3.42}}, "structure": {"cell": {"a": 5.339, "b": 6.699, "c": 6.773, "alpha": 107.16, "beta": 99.28, "gamma": 104.33}, "sites": [["Fe", "2i", 0.0603, 0.6857, 0.9179], ["Fe", "2i", 0.1551, 0.0552, 0.7387], ["Fe", "2i", 0.2255, 0.402, 0.5641], ["Fe", "2i", 0.324, 0.7678, 0.3607], ["Fe", "2i", 0.4115, 0.1606, 0.1838], ["O", "1a", 0, 0, 0], ["O", "2i", 0.0809, 0.3748, 0.8282], ["O", "2i", 0.1752, 0.7235, 0.6535], ["O", "2i", 0.2567, 0.072, 0.4485], ["O", "2i", 0.3288, 0.447, 0.2904], ["O", "2i", 0.4409, 0.8397, 0.0965]], "relaxed_in": "r²SCAN+U (U = 2.5 eV on Fe)", "starting_structure": "a calculated one from the Materials Project", "slab": {"atoms": 126, "thickness_A": 18.2, "surface_cell": {"a": 5.34, "b": 13.55, "gamma": 80.7}}}, "ground_state": {"method": "r²SCAN+U", "program": "dft", "energy_above_hull_meV_per_atom": 51, "magnetic_order": "antiferromagnetic"}, "notes_on_the_results": {"notes": ["A calculation of the band edges in HSE06 failed.", "In the slab's middle, the orbitals that have a U started from the crystal's own filling. Near its faces they went on from a thinner slab's, which had started from that too. The free atoms were slightly shaken. Some or all of the outer Fe ions ended in another filling than the crystal's. The outer ions' other fillings weren't searched, and one may lie lower.", "Another cut of this face gives 1.05 J/m².", "The remaining notes are on the crystal's structure and ground state.", "Another structure of this formula, one from the Materials Project in space group P-1 too but with its atoms arranged differently, lies 9 meV per atom below the crystal.", "The lowest calculated mixture of competing phases rests on the fitted energy of Fe, with which that metal's compounds are usually off by 0.1 eV for each of its atoms, and seldom by over 0.3. Alloys and other metal-rich compounds of Fe are left out in r²SCAN+U, and one of them might lower the mixture."]}, "run_times": {"this_property": ["The learned potential PET-OMat, first guess at the structure, which DFT may not use (42 atoms): 16 s on 4 vCPUs (AMD EPYC).", "The learned potential PET-OMat, screening and relaxations of candidate slabs, 5 runs: from 19 s (at most 96 atoms) to 6.0 min (at most 185 atoms, 9 faces) on 16 vCPUs, summing to 12 min.", "r²SCAN+U relaxation in a fixed cell, 11 runs (spin-polarised): from 5.9 min (42 atoms, 84 k-points, 6 steps) to 39 min (210 atoms, 4 k-points, cell with vacuum, 8 steps) on 16 vCPUs, summing to 4.0 h.", "r²SCAN+U relaxation in a fixed cell (168 atoms, 9 k-points, spin-polarised, cell with vacuum, 6 steps): 16 min on 32 vCPUs (AMD EPYC).", "r²SCAN+U single point, 14 runs (spin-polarised): from 49 s (84 atoms, 6 k-points, cell with vacuum) to 27 min (210 atoms, 9 k-points, cell with vacuum) on 16 vCPUs, summing to 97 min.", "r²SCAN+U single point with band energies, 6 runs (spin-polarised): from 19 s (42 atoms, 24 k-points, bands at 1 k-point) to 39 min (168 atoms, 12 k-points, bands at 17 k-points, cell with vacuum) on 16 vCPUs, summing to 1.7 h.", "HSE06 single point with band energies, 2 runs (42 atoms, 24 k-points, bands at 1 k-point, spin-polarised): 2.2 to 4.5 min each on 32 vCPUs (Intel Xeon).", "PBEsol+U single point, 2 runs (42 atoms, 8 k-points, spin-polarised): 19 to 48 s each on 4 vCPUs (AMD EPYC).", "PBEsol+U search for the lowest filling of the orbitals (42 atoms, 8 k-points, spin-polarised, light settings): 97 s on 16 vCPUs (AMD EPYC).", "HSE06 single point, with its SCF unconverged, 3 runs (84 atoms, 6 k-points, spin-polarised, cell with vacuum): 65 to 73 min each on 32 vCPUs (Intel Xeon), summing to 3.4 h.", "HSE06 single point, unfinished (84 atoms, 6 k-points, spin-polarised, cell with vacuum): 20 h on 32 vCPUs (Intel Xeon).", "Together these used 884 vCPU-hours.", "These runs were for 5 cuts of its faces together."]}}